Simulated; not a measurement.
{"formula": "Mn6Ga2N", "space_group": "P4/mmm", "property": "orbital make-up of the electronic states", "method": {"name": "r²SCAN, with Löwdin's projections of the states", "program": "our DFT code", "known_error": "In our tests on 61 crystals, our DFT code and VASP agreed within 0.05 eV on a centre and 1 point on a share nine times in ten, but another choice of orbitals often changes a share by 10 to 60% of itself, and typically moves a centre by 0.1 eV, or by 0.3 for an early metal's d and 0.7 for a metal's p."}, "notes": ["Our DFT code projects the states on free atoms' orbitals, made orthogonal by Löwdin's method, and our own script averages over energy, so counts and shares are approximate.", "A shell's centre is the mean energy of the middle 80% of its filled states, over all its element's atoms, and its marks are the means around their 10% and 90% points. Its count includes its share of the bonds, so a formally empty shell has one too.", "What a shell has below the lowest energy that is counted, as in the 2s bands of N, O and F, is left out, so its count can be short.", "Energies are from the Fermi level, and states are counted down to −12 eV, or −17 for Ga 4s. A shell may have gaps between its marks, so its centre is a mean and needn't be a level. Weight in a distant band can pull a mark far out, and the centre too.", "Densities of states are of both spins, and are converged to about 5%, except beside narrow peaks and in dips. Those at the Fermi level are averaged over about 0.1 eV, so beside a steep edge they take in its tail.", "The rest of the states lies in shells that aren't named, such as most elements' outer s, or in no orbital, as between the atoms. Most metals' empty p shells aren't projected on, so their neighbours' counts and shares take in part of that weight.", "The remaining notes are on the crystal's structure and ground state.", "r²SCAN can give a metal moments that are too large, or that the real one lacks, and can choose the wrong order.", "r²SCAN's large moments on Mn made several metals' volumes over 5% too large in our tests."], "values": {"filled_shells": {"Mn 3d": {"electrons_per_atom": 5.5, "centre_eV": -3.24, "lower_mark_eV": -5.2, "upper_mark_eV": -1.1}, "Ga 4s": {"electrons_per_atom": 1.4, "centre_eV": -7.02, "lower_mark_eV": -9.0, "upper_mark_eV": -1.9}, "Ga 4p": {"electrons_per_atom": 2.9, "centre_eV": -3.23, "lower_mark_eV": -6.3, "upper_mark_eV": -0.7}, "N 2p": {"electrons_per_atom": 4.4, "centre_eV": -6.15, "lower_mark_eV": -7.9, "upper_mark_eV": -2.4}}, "states_at_the_fermi_level_per_eV_per_atom": 0.61, "mean_states_per_eV_per_atom_in_ranges_from_the_fermi_level": {"−1.5 to 0 eV": 0.5, "−0.3 to 0 eV": 0.6, "0 to 0.3 eV": 0.58, "0 to 1.5 eV": 0.71}, "shares_at_the_fermi_level_percent": {"Mn 3d": 71, "Ga 4p": 14, "N 2p": 2, "Ga 4s": 2, "the rest": 12}, "states_at_the_fermi_level_per_eV_per_atom_of_its_element": {"Mn 3d": 0.65, "Ga 4s": 0.041, "Ga 4p": 0.37, "N 2p": 0.095}}, "structure": {"cell": {"a": 3.992, "c": 7.694}, "sites": [["Mn", "2e", 0, 0.5, 0.5], ["Mn", "2f", 0, 0.5, 0], ["Mn", "2g", 0, 0, 0.2588], ["Ga", "2h", 0.5, 0.5, 0.2608], ["N", "1a", 0, 0, 0]], "relaxed_in": "r²SCAN", "starting_structure": "a calculated one, made by putting other elements into a structure from the Materials Project or the Crystallography Open Database and relaxing it with the learned potential PET-OMat"}, "ground_state": {"method": "r²SCAN", "program": "our DFT code", "energy_above_hull_meV_per_atom": 17, "magnetic_order": "ferrimagnetic"}, "notes_on_the_results": {"notes": ["Within 1.5 eV of the Fermi level the density of states, per eV and atom and averaged over about 0.1 eV, is highest (0.97) at +0.45 eV. Within 1.5 eV of the Fermi level it is lowest (0.38) at −0.80 eV."]}, "run_times": {"this_property": ["Our DFT code, r²SCAN single point with density of states (9 atoms, 405 k-points, 2,601-point k-mesh for the density of states, spin-polarised): 34 s on 16 vCPUs (AMD EPYC)."]}}